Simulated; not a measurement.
{"title": "Co-reactant's ligand exchange, on α-cristobalite SiO₂(101) with 4.9 single silanols per nm²: first SnBr₄ binds at O–H and loses Br as HBr; and in this step NH₃ replaces the grafted group's Br with NH₂, releasing HBr", "sort": "co-reactant's ligand exchange", "process": "Steps of this sort occur in a co-reactant's half-cycle of atomic layer deposition. These molecules and this surface are one of many combinations that were calculated for comparison, and need not be a working process.", "equation": "O–SnBr₃* + NH₃ → O–SnBr₂(NH₂)* + HBr", "notation": "A star marks what is bound to the surface. The atoms before a grafted atom count the surface's hydrogens that its ligands have taken, and it may be bonded to more.", "surface": "α-cristobalite SiO₂(101) with 4.9 single silanols per nm², carrying the product of O–H* + SnBr₄ → O–SnBr₃* + HBr. Its Sn atom is bonded to one O of the face's own", "molecules": ["SnBr₄, tin tetrabromide", "NH₃, ammonia", "HBr, hydrogen bromide"], "series": [{"series": "on α-cristobalite SiO₂(101) with 4.9 single silanols per nm²: first MBr₄ binds at O–H and loses Br as HBr; and in this step NH₃ replaces the grafted group's Br with NH₂, releasing HBr", "what_changes": "the central atom M", "here": "Sn"}, {"series": "on α-cristobalite SiO₂(101) with 4.9 single silanols per nm²: first SnL₄ binds at O–H and loses L as HL; and in this step NH₃ replaces the grafted group's L with NH₂, releasing HL", "what_changes": "the ligand L", "here": "Br"}, {"series": "on α-cristobalite SiO₂(101) with 4.9 single silanols per nm²: first SnBr₄ binds at O–H and loses Br as HBr; and in this step HY replaces the grafted group's Br with Y, releasing HBr", "what_changes": "the molecule HY", "here": "NH₃"}], "method": {"slab": "The slab was cut from the bulk crystal, with two sheets of tetrahedra. Its lowest layers are held at the bulk's places, and their cut bonds are capped with H. Its top was annealed with the learned potential PET-MAD-S 1.6, and r²SCAN+rVV10 then chose among several forms. The cell has r²SCAN+rVV10's own lattice constants. For this record DFT relaxed all but the 40 held atoms of the slab's 115 (SnSi₃₂H₁₅O₆₄Br₃), in a periodic cell of 12.86 by 12.86 Å at 99° (1.63 nm²) that is 25 Å high. Any DFT that went into making the slab beforehand, as for its lattice constants, was done in our DFT code, another plane-wave PAW code.", "dft": "Plane-wave PAW DFT in VASP 6.6.1, with a cutoff of 500 eV, the Γ point alone, Gaussian smearing of 0.01 eV and a dipole correction. Each gas is one molecule in a box, at the same cutoff. The PAW datasets are VASP's Br_GW, H_GW, N_GW_new, O_GW_new, Si and Sn_d, whose projectors are applied in real space on slabs. Structures were converged on r²SCAN+rVV10's own forces, to 0.03 eV/Å unless a doubt says otherwise, by our optimiser, in which a learned potential only chooses the next point. Each energy is then a single point from a fresh start, with its total moment held at a whole number. Where a closed shell on a slab had orbitals that polarise easily, or a narrow gap, a start with opposed moments was tried too, and a triplet if that won, if the gap was narrow or, in r²SCAN+rVV10, if one atom had filled and empty levels close together. A molecule with a small gap was tried at other total moments. Other methods began from r²SCAN+rVV10's moments, and on a slab kept an open shell's total. The lowest state is given, and that search can miss a lower one. The values in HSE06-D3(BJ), rev-vdW-DF2 and RPBE are such single points on r²SCAN+rVV10's structures, and not those methods' own minima or saddles. RPBE has no dispersion term, so can put a state that dispersion binds, as it does a large adsorbed molecule, far too high. Short launches in RPBE start each run, seed its spins, and print the charges of r²SCAN+rVV10's orbitals, which they then hold still. Their energies and forces, of which VASP can warn, aren't used.", "search": "Paths were searched with the potential PET-MAD (PET-MAD-S 1.6, learned from r²SCAN without spin), with D3(BJ) added. From 8 choices of reacting atoms it relaxed 210 poses with the bonds half made, tried to climb from 32 of them to saddles, and drove the bonds from 20 other starts, and found 25 paths, repeats included. The choices were of these sorts: at the grafted Sn, with the molecule's hydrogen going straight to the Br; at the grafted Sn, with the molecule's proton passed on by an OH bonded to one Si. A second learned potential made 155 further searches for saddles and relaxed 200 poses of the adsorbed gas. 5 of the lowest paths were then tried in DFT. The record gives one that runs downhill from the gas if there is one, and otherwise the lowest, preferring those without side reactions. Each saddle has a negative curvature in DFT, and was followed down on both sides. A lower path, or another reaction altogether, may exist. Any barrier between the gas and the path's start wasn't searched for in DFT.", "clusters": "A value “on a cluster” is the slab's in HSE06-D3(BJ), plus the named method's less HSE06-D3(BJ)'s on H8Br3NO2SiSn, which is cut from each structure around the reacting atoms, with H on its 4 cut bonds. A gas is its own cluster. Those runs are PySCF's, all-electron and scalar-relativistic (X2C), with density fitting and no counterpoise correction. The functionals are in x2c-TZVPPall with added diffuse functions, and the VV10 and rVV10 terms are evaluated on densities that were converged without them. CCSD(T) is on restricted Hartree–Fock orbitals in x2c-TZVPPall, with a frozen core, and without the empty natural orbitals that MP2 and HSE06 hardly fill. MP2 adds those orbitals and the step to x2c-QZVPPall with diffuse functions, without extrapolating. Whatever the cluster leaves out, such as most of a molecule's binding by dispersion, stays the hybrid's. As a test of the cut, the change from r²SCAN+rVV10 to HSE06-D3(BJ) in the barrier differs by 0.01 eV between cluster and slab, or 1% of that value. In six other cases, ωB97M-V's values on a cluster lay a mean 0.07 eV (6%) from its values on the whole slab in our DFT code, mostly binding more, and 0.19 eV (25%) for one adsorption.", "zero_point_terms": "They are harmonic, from the vibrations of 12 atoms at and around the reacting bonds, with all the others held. Each is for r²SCAN+rVV10's own states, and needn't suit a method whose value is between others. DFT's are from central differences of 0.03 Å, which soften the turning of an X–H, so that a free H₂'s or HF's reads up to about 200i cm⁻¹. "}, "known_errors": ["This sort of step missed our check against measurements. Against 4 measured apparent activation energies, of silanes with silica's OH and of water with Al–CH₃, with zero-point terms added, r²SCAN+rVV10 was off by 0.27 eV on average (31% of their mean size), and too low in 2. On the same structures the error was 0.26 eV (30%) in HSE06-D3(BJ), 0.28 eV (33%) in rev-vdW-DF2, 0.48 eV (56%) in RPBE. Of 5 differences over 0.3 eV between those cases, r²SCAN+rVV10 had the right sign in 3, and was off by 0.45 eV (55%) on average. One reference was measured in supercritical CO₂, and one is our slope through two measured rates. No barrier of a metal precursor, or on a nitride, was checked. As a rough test of energies, one molecule's ligand exchanges in r²SCAN+rVV10 released this share of a whole cycle's measured heat, which includes the film's condensation: 72% for Al₂O₃. These checks, and any counts of repeated searches, are from calculations in our DFT code, another code. On our DFT code's structures for 81 cases, VASP's barriers and energies differed from that code's by a mean 0.016 eV in r²SCAN+rVV10 (1.4% of their mean size), by 0.009 eV or less in HSE06-D3(BJ) and RPBE (under 1%), and by 0.031 eV in rev-vdW-DF2 (3%). In the 38 quickest of 64 cases that were repeated whole, r²SCAN+rVV10's values differed by a median 0.013 eV (1%). But three of those searches ended with another path or site, and had values up to fourfold, or 1.5 eV, apart.", "In 97 random steps of this kind, searched with one potential, a second search with twice the tries found a path more than 0.1 eV lower, or one with no barrier, in 16, where barriers averaged 0.9 eV. Three slower ones hadn't ended, and neither search can find a mechanism that wasn't among its routes.", "In our DFT code, a finer k-mesh moved barriers and reaction energies by under 0.01 eV on average (under 1%), and by 0.17 eV at most.", "Energies are electronic ones, extrapolated to no smearing, with no zero-point, thermal or entropy terms and no spin–orbit coupling. They hold for this slab and coverage, and the slab's size wasn't varied for this case."], "reacting_bonds": {"site_and_mechanism": "at the grafted Sn, with the molecule's proton passed on by an OH bonded to one Si", "bonds_to_form": ["Sn112–N116", "H117–O105", "H102–Br115"], "bonds_to_break": ["N116–H117", "O105–H102"], "bonds_free_to_break_or_stay": ["Sn112–Br115"]}, "outcome": "One saddle was found on the path. The path's largest rise is from the adsorbed complex to the products apart.", "values": [{"quantity": "barrier", "definition": "The energy of the saddle less that of the adsorbed complex. The path itself starts 0.14 eV above the latter, and no barrier between those two was calculated.", "eV": {"r²SCAN+rVV10": 1.52, "CCSD(T) on a cluster": 1.6, "HSE06-D3(BJ)": 1.5, "rev-vdW-DF2": 1.39, "RPBE": 1.36, "ωB97M-V on a cluster": 1.64}, "agreement": "The slab's 3 methods with dispersion span 0.13 eV, or 9% of r²SCAN+rVV10's value.", "zero_point_term_to_add_eV": {"r²SCAN+rVV10": -0.22}}, {"quantity": "saddle's energy from the gas", "definition": "The energy of the saddle less that of the reactants apart. It's negative where the saddle lies below the gas's level.", "eV": {"r²SCAN+rVV10": 0.23, "CCSD(T) on a cluster": 0.43, "HSE06-D3(BJ)": 0.29, "rev-vdW-DF2": 0.26, "RPBE": 0.74, "ωB97M-V on a cluster": 0.43}, "agreement": "The slab's 3 methods with dispersion agree on the sign, and span 0.06 eV, or 26% of r²SCAN+rVV10's value. RPBE, without dispersion, has the same sign as r²SCAN+rVV10.", "zero_point_term_to_add_eV": {"r²SCAN+rVV10": -0.06}}, {"quantity": "reverse barrier", "definition": "The energy of the saddle less that of the path's end.", "eV": {"r²SCAN+rVV10": 0.01, "CCSD(T) on a cluster": 0.1, "HSE06-D3(BJ)": 0.03, "rev-vdW-DF2": 0.02, "RPBE": 0.06, "ωB97M-V on a cluster": 0.07}, "agreement": "The slab's 3 methods with dispersion span 0.02 eV.", "zero_point_term_to_add_eV": {"r²SCAN+rVV10": -0.04}}, {"quantity": "largest rise", "definition": "Each method's own largest rise from one state to a later one, between the reactants and the products, among the states that it calculated. In r²SCAN+rVV10 it's from the adsorbed complex to the products apart.", "eV": {"r²SCAN+rVV10": 2.0, "CCSD(T) on a cluster": 1.87, "HSE06-D3(BJ)": 1.97, "rev-vdW-DF2": 1.83, "RPBE": 1.36, "ωB97M-V on a cluster": 1.95}, "agreement": "The slab's 3 methods with dispersion span 0.17 eV, or 8% of r²SCAN+rVV10's value.", "zero_point_term_to_add_eV": {"r²SCAN+rVV10": -0.22}}, {"quantity": "adsorption energy", "definition": "The energy of the adsorbed complex less that of the reactants apart. It's negative where the gas binds, before it reacts. Only places near the reacting sites were searched.", "eV": {"r²SCAN+rVV10": -1.29, "CCSD(T) on a cluster": -1.16, "HSE06-D3(BJ)": -1.21, "rev-vdW-DF2": -1.14, "RPBE": -0.62, "ωB97M-V on a cluster": -1.21}, "agreement": "The slab's 3 methods with dispersion agree on the sign, and span 0.15 eV, or 12% of r²SCAN+rVV10's value. RPBE, without dispersion, has the same sign as r²SCAN+rVV10.", "zero_point_term_to_add_eV": {"r²SCAN+rVV10": 0.15}}, {"quantity": "reaction energy", "definition": "The energy of the products apart less that of the reactants apart. It's negative where the step releases energy. The surface after was relaxed from this path's end, and may not be in its lowest form.", "eV": {"r²SCAN+rVV10": 0.71, "CCSD(T) on a cluster": 0.71, "HSE06-D3(BJ)": 0.76, "rev-vdW-DF2": 0.69, "RPBE": 0.74, "ωB97M-V on a cluster": 0.74}, "agreement": "The slab's 3 methods with dispersion agree on the sign, and span 0.07 eV, or 10% of r²SCAN+rVV10's value. RPBE, without dispersion, has the same sign as r²SCAN+rVV10.", "zero_point_term_to_add_eV": {"r²SCAN+rVV10": -0.07}}, {"quantity": "reaction energy to the lowest product found", "definition": "The same equation's energy, to the lowest product of a separate search over sites and conformers, which a learned potential proposed and DFT relaxed. No path to that product was calculated. This case's series take this value. Its route or site, before it relaxed: at the grafted Sn, with the molecule's hydrogen going straight to the Br. In it Sn112 is bonded to O98, N116, Br114 and Br113; N116 is bonded to H119, H118 and Sn112.", "eV": {"r²SCAN+rVV10": 0.63, "HSE06-D3(BJ)": 0.72, "rev-vdW-DF2": 0.64, "RPBE": 0.69}, "agreement": "The slab's 3 methods with dispersion agree on the sign, and span 0.09 eV, or 14% of r²SCAN+rVV10's value. RPBE, without dispersion, has the same sign as r²SCAN+rVV10."}, {"quantity": "reaction energy before anything leaves", "definition": "The energy of the path's end less that of the reactants apart.", "eV": {"r²SCAN+rVV10": 0.22, "CCSD(T) on a cluster": 0.34, "HSE06-D3(BJ)": 0.26, "rev-vdW-DF2": 0.23, "RPBE": 0.69, "ωB97M-V on a cluster": 0.36}, "agreement": "The slab's 3 methods with dispersion agree on the sign, and span 0.04 eV, or 18% of r²SCAN+rVV10's value. RPBE, without dispersion, has the same sign as r²SCAN+rVV10.", "zero_point_term_to_add_eV": {"r²SCAN+rVV10": -0.02}}, {"quantity": "desorption energy of what leaves", "definition": "The energy of the products apart less that of the path's end. It includes the surface's relaxation afterwards, and no barrier to it was searched for.", "eV": {"r²SCAN+rVV10": 0.49, "CCSD(T) on a cluster": 0.37, "HSE06-D3(BJ)": 0.5, "rev-vdW-DF2": 0.46, "RPBE": 0.06, "ωB97M-V on a cluster": 0.38}, "agreement": "The slab's 3 methods with dispersion agree on the sign, and span 0.04 eV, or 8% of r²SCAN+rVV10's value. RPBE, without dispersion, has the same sign as r²SCAN+rVV10.", "zero_point_term_to_add_eV": {"r²SCAN+rVV10": -0.04}}], "rate_constants": {"about": "log₁₀ of rates in s⁻¹ over one saddle at one site, by harmonic transition-state theory. Each takes its method's energies, and r²SCAN+rVV10's quantum vibrations of the atoms that the zero-point terms cover, with those under 50 cm⁻¹ raised to that. The spread is that of the methods with dispersion. It isn't the whole error, since tunnelling, other paths, anharmonic motion and the other atoms' entropy are left out. None is given where a barrier is too low for the theory, or from a molecule that the method binds by under 3kT. They haven't been checked against measurements, and aren't rates of growth or etching.", "tables": [{"of": "From the gas over the saddle. It's for a free site and an ideal gas at 1 Torr, and holds while adsorbed molecules mostly desorb again. None is given where they would mostly fill the site. The products lie above this saddle, so the whole step can be far slower.", "rates": [{"celsius": 200, "log10_per_second": {"r²SCAN+rVV10": null, "CCSD(T) on a cluster": -2.4, "HSE06-D3(BJ)": null, "rev-vdW-DF2": -0.5, "RPBE": -5.7, "ωB97M-V on a cluster": null}}, {"celsius": 300, "log10_per_second": {"r²SCAN+rVV10": 0.0, "CCSD(T) on a cluster": -1.8, "HSE06-D3(BJ)": -0.5, "rev-vdW-DF2": -0.3, "RPBE": -4.6, "ωB97M-V on a cluster": -1.8}, "spread_in_decades": 1.8}, {"celsius": 400, "log10_per_second": {"r²SCAN+rVV10": 0.2, "CCSD(T) on a cluster": -1.4, "HSE06-D3(BJ)": -0.3, "rev-vdW-DF2": -0.1, "RPBE": -3.7, "ωB97M-V on a cluster": -1.4}, "spread_in_decades": 1.6}]}, {"of": "From the adsorbed complex over the saddle. The molecule can desorb instead, so this doesn't rank gases by how readily they react. The products lie above this saddle, so the whole step can be far slower.", "rates": [{"celsius": 100, "log10_per_second": {"r²SCAN+rVV10": -5.0, "CCSD(T) on a cluster": -6.1, "HSE06-D3(BJ)": -4.7, "rev-vdW-DF2": -3.3, "RPBE": -2.9, "ωB97M-V on a cluster": -6.7}, "spread_in_decades": 3.4}, {"celsius": 200, "log10_per_second": {"r²SCAN+rVV10": -1.3, "CCSD(T) on a cluster": -2.2, "HSE06-D3(BJ)": -1.1, "rev-vdW-DF2": 0.0, "RPBE": 0.3, "ωB97M-V on a cluster": -2.7}, "spread_in_decades": 2.7}, {"celsius": 300, "log10_per_second": {"r²SCAN+rVV10": 1.1, "CCSD(T) on a cluster": 0.4, "HSE06-D3(BJ)": 1.3, "rev-vdW-DF2": 2.2, "RPBE": 2.4, "ωB97M-V on a cluster": 0.0}, "spread_in_decades": 2.2}, {"celsius": 400, "log10_per_second": {"r²SCAN+rVV10": 2.8, "CCSD(T) on a cluster": 2.2, "HSE06-D3(BJ)": 2.9, "rev-vdW-DF2": 3.7, "RPBE": 3.9, "ωB97M-V on a cluster": 1.8}, "spread_in_decades": 1.9}]}, {"of": "Backwards from the path's end over the saddle. The molecule can desorb instead, so this doesn't rank gases by how readily they react.", "rates": [{"celsius": 100, "log10_per_second": {"r²SCAN+rVV10": null, "CCSD(T) on a cluster": 11.4, "HSE06-D3(BJ)": null, "rev-vdW-DF2": null, "RPBE": null, "ωB97M-V on a cluster": 11.7}}, {"celsius": 200, "log10_per_second": {"r²SCAN+rVV10": null, "CCSD(T) on a cluster": 11.6, "HSE06-D3(BJ)": null, "rev-vdW-DF2": null, "RPBE": null, "ωB97M-V on a cluster": 11.8}}, {"celsius": 300, "log10_per_second": {"r²SCAN+rVV10": null, "CCSD(T) on a cluster": 11.7, "HSE06-D3(BJ)": null, "rev-vdW-DF2": null, "RPBE": null, "ωB97M-V on a cluster": 11.9}}, {"celsius": 400, "log10_per_second": {"r²SCAN+rVV10": null, "CCSD(T) on a cluster": 11.8, "HSE06-D3(BJ)": null, "rev-vdW-DF2": null, "RPBE": null, "ωB97M-V on a cluster": 11.9}}]}]}, "notes": ["HSE06-D3(BJ)'s exact exchange is on VASP's coarser grid (PRECFOCK = Fast). "], "states": {"about": "All of these are r²SCAN+rVV10's, unless a key names another method. An atom's number is its place in the cell, and a bonded neighbour is any atom within about 1.3 times the sum of the covalent radii, which at a saddle can be a mere contact. Energies count from the surface before the step, with any arriving gas far away. An imaginary wavenumber is from DFT's curvature along a direction that the optimiser's model gave, so its size is roughly a lower limit. Stiff vibrations are the harmonic ones above 1300 cm⁻¹, of the atoms around the reacting bonds alone. A slab's gap and edges are those of the whole thin slab at its k-points, surface states and underside included, so they aren't the material's own. Where a molecule has no bound empty level, its LUMO is a state of its box. The dipole is the whole cell's, and is positive where its positive end is on top. Bader's charges are from VASP's smooth valence density, in basins that critic2 found, and in tests lay up to 0.23 e from those of our DFT code (about 6% of Si's, and 10% of H's). ", "in_order": [{"state": "the surface before the step", "is": "a minimum", "lengths_Å": {"H102–Br115": 4.49, "O105–H102": 0.97, "Sn112–Br115": 2.45}, "stiff_vibrations_per_cm": [3761], "bonded_neighbours_Å": {"H102": "O105 0.97", "O105": "H102 0.97, Si81 1.62", "Sn112": "O98 1.94, Br114 2.44, Br113 2.44, Br115 2.45", "Br115": "Sn112 2.45"}, "bader_charges_e": {"H102": 0.69, "O105": -1.49, "Sn112": 1.91, "Br115": -0.43}, "gap_eV": {"r²SCAN+rVV10": 4.04, "HSE06-D3(BJ)": 4.89}, "band_edges_from_the_vacuum_eV": {"r²SCAN+rVV10": {"highest_filled": -8.02, "lowest_empty": -3.98}, "HSE06-D3(BJ)": {"highest_filled": -8.59, "lowest_empty": -3.7}}, "dipole_e_Å": 0.04}, {"state": "the arriving gas", "is": "a molecule of NH₃", "lengths_Å": {"N116–H117": 1.01}, "stiff_vibrations_per_cm": [1663, 1665, 3449, 3570, 3574], "bonded_neighbours_Å": {"N116": "H118 1.01, H117 1.01, H119 1.01", "H117": "N116 1.01"}, "bader_charges_e": {"N116": -1.23, "H117": 0.41}, "homo_lumo_gap_eV": {"r²SCAN+rVV10": 6.21, "HSE06-D3(BJ)": 6.75}}, {"state": "the adsorbed complex", "is": "a minimum off the path, the lowest that was found with the gas whole, which may lie at another site", "energy_eV": -1.29, "lengths_Å": {"N116–H117": 1.03, "N116–Sn112": 2.24, "H118–O106": 1.92}, "stiff_vibrations_per_cm": [1625, 1656, 3263, 3337, 3535, 3736], "bonded_neighbours_Å": {"O106": "H109 0.97, Si82 1.63", "Sn112": "O98 1.97, N116 2.24, Br114 2.50, Br113 2.52, Br115 2.53", "N116": "H119 1.02, H117 1.03, H118 1.03, Sn112 2.24", "H117": "N116 1.03", "H118": "N116 1.03"}, "bader_charges_e": {"O106": -1.48, "Sn112": 2.01, "N116": -1.36, "H117": 0.52, "H118": 0.54, "sum over the atoms from the gas": 0.17}, "gap_eV": {"r²SCAN+rVV10": 3.58, "HSE06-D3(BJ)": 4.38}, "dipole_e_Å": 0.02}, {"state": "the path's start", "is": "a minimum", "energy_eV": -1.15, "lengths_Å": {"Sn112–N116": 2.26, "H117–O105": 1.9, "H102–Br115": 2.83, "N116–H117": 1.03, "O105–H102": 0.97, "Sn112–Br115": 2.53}}, {"state": "the saddle", "is": "a saddle", "energy_eV": 0.23, "lengths_Å": {"Sn112–N116": 2.05, "H117–O105": 1.04, "H102–Br115": 1.61, "N116–H117": 1.57, "O105–H102": 1.33, "Sn112–Br115": 4.29}, "angles_deg": {"H117–N116–Sn112": 115, "Br115–Sn112–N116": 68, "N116–H117–O105": 169, "H102–O105–H117": 100, "O105–H102–Br115": 175, "Sn112–Br115–H102": 65}, "stiff_vibrations_per_cm": [1373, 1561, 2367, 3378, 3508], "bonded_neighbours_Å": {"H102": "Br115 1.61", "O105": "H117 1.04, Si81 1.64", "Sn112": "O98 1.95, N116 2.05, Br113 2.43, Br114 2.45", "Br115": "H102 1.61", "N116": "H118 1.02, H119 1.02, Sn112 2.05", "H117": "O105 1.04"}, "bader_charges_e": {"H102": 0.42, "O105": -1.45, "Sn112": 2.01, "Br115": -0.51, "N116": -1.36, "H117": 0.67}, "gap_eV": {"r²SCAN+rVV10": 3.27, "HSE06-D3(BJ)": 4.12}, "dipole_e_Å": -0.06}, {"state": "the path's end", "is": "a minimum", "energy_eV": 0.22, "lengths_Å": {"Sn112–N116": 2.04, "H117–O105": 1.01, "H102–Br115": 1.51, "N116–H117": 1.68, "O105–H102": 1.54, "Sn112–Br115": 4.53}, "stiff_vibrations_per_cm": [1561, 1671, 2810, 3383, 3514], "bonded_neighbours_Å": {"H102": "Br115 1.51", "O105": "H117 1.01, Si81 1.63", "Sn112": "O98 1.95, N116 2.04, Br113 2.44, Br114 2.45", "Br115": "H102 1.51", "N116": "H118 1.02, H119 1.02, Sn112 2.04", "H117": "O105 1.01"}, "bader_charges_e": {"H102": 0.33, "O105": -1.47, "Sn112": 2.01, "Br115": -0.38, "N116": -1.38, "H117": 0.69}, "gap_eV": {"r²SCAN+rVV10": 3.68, "HSE06-D3(BJ)": 4.54}, "dipole_e_Å": 0.03}, {"state": "the surface after the step", "is": "a minimum", "lengths_Å": {"Sn112–N116": 2.02, "H117–O105": 0.99, "N116–H117": 1.8}, "stiff_vibrations_per_cm": [1558, 3264, 3395, 3529], "bonded_neighbours_Å": {"O105": "H117 0.99, Si81 1.60", "Sn112": "O98 1.95, N116 2.02, Br113 2.45, Br114 2.45", "N116": "H118 1.02, H119 1.02, Sn112 2.02", "H117": "O105 0.99"}, "bader_charges_e": {"O105": -1.52, "Sn112": 2.0, "N116": -1.38, "H117": 0.69}, "gap_eV": {"r²SCAN+rVV10": 4.28, "HSE06-D3(BJ)": 5.23}, "band_edges_from_the_vacuum_eV": {"r²SCAN+rVV10": {"highest_filled": -7.65, "lowest_empty": -3.37}, "HSE06-D3(BJ)": {"highest_filled": -8.32, "lowest_empty": -3.08}}, "dipole_e_Å": 0.19}, {"state": "the leaving gas", "is": "a molecule of HBr", "lengths_Å": {"H102–Br115": 1.42}, "stiff_vibrations_per_cm": [2646], "bonded_neighbours_Å": {"H102": "Br115 1.42", "Br115": "H102 1.42"}, "bader_charges_e": {"H102": 0.12, "Br115": -0.12}, "homo_lumo_gap_eV": {"r²SCAN+rVV10": 6.78, "HSE06-D3(BJ)": 7.31}}]}, "structures": {"about": "Positions in Å of the reacting groups and the atoms that hold them, with the vacuum along +z. The slab is periodic in its plane, so two bonded atoms may be printed a cell apart. The minima and saddles are r²SCAN+rVV10's.", "the path's start": "Si81 5.11 12.29 12.79; O98 1.29 11.31 13.76; H102 4.76 12.22 15.00; O105 4.92 11.62 14.27; Sn112 1.15 10.85 15.66; Br113 -0.97 12.17 16.09; Br114 0.19 8.66 16.38; Br115 2.66 12.47 16.89; N116 3.04 9.66 15.32; H117 3.76 10.23 14.86; H118 3.42 9.29 16.18; H119 2.85 8.86 14.71", "the saddle": "Si81 5.12 12.30 12.79; O98 1.21 11.21 13.84; H102 4.48 12.81 15.09; O105 4.95 11.82 14.35; Sn112 1.51 10.34 15.56; Br113 0.81 11.85 17.33; Br114 0.16 8.30 15.68; Br115 3.77 13.96 15.96; N116 3.52 9.99 15.52; H117 4.36 11.04 14.71; H118 3.91 9.97 16.46; H119 3.75 9.09 15.08", "the path's end": "Si81 5.12 12.29 12.81; O98 1.21 11.21 13.82; H102 4.48 12.98 15.21; O105 4.99 11.80 14.36; Sn112 1.47 10.31 15.54; Br113 0.90 11.89 17.30; Br114 -0.03 8.37 15.65; Br115 3.87 14.12 15.98; N116 3.47 9.92 15.52; H117 4.38 11.06 14.69; H118 3.84 9.85 16.47; H119 3.70 9.06 15.04"}, "run_times": ["search for the lowest product with the learned potential PET-MAD and D3(BJ), 2 runs (117 to 119 atoms): 412 to 449 s each on 16 vCPUs (Intel Xeon).", "first guesses at the step's saddles with the learned potential PET-MAD and D3(BJ), 2 runs (117 to 119 atoms): 424 to 510 s each on 16 vCPUs (AMD EPYC).", "relaxations with a learned potential, and not DFT, 3 runs (115 to 119 atoms): 34 to 50 s each on one shared H100.", "checks of the proposed structures with the learned potential PET-MAD and D3(BJ), 3 runs (117 to 119 atoms): 30 to 454 s each on 8 vCPUs (AMD EPYC).", "search for the step's paths with the learned potential PET-MAD and D3(BJ) (119 atoms): 6,514 s on 16 vCPUs (AMD EPYC).", "searches for saddles and their ends with a learned potential, and not DFT, 3 runs (119 atoms): 25 to 190 s each on one shared H100.", "single points of a molecule or a capped cluster in HSE06-D3(BJ), ωB97M-V, r²SCAN+rVV10, in a triple-zeta basis, in PySCF, 4 runs (2 to 14 atoms): 7 to 129 s each on 8 vCPUs (AMD EPYC, Intel Xeon).", "CCSD(T) of a molecule or a capped cluster in a triple-zeta basis, with MP2 in a quadruple-zeta one, in PySCF, 2 runs (12 to 14 atoms): 1,047 to 1,378 s each on 16 vCPUs (Intel Xeon).", "CCSD(T) of a molecule or a capped cluster in a triple-zeta basis, with MP2 in a quadruple-zeta one, in PySCF, 2 runs (2 to 4 atoms): 7 to 10 s each on 8 vCPUs (AMD EPYC, Intel Xeon).", "single points of a molecule or a capped cluster in HSE06-D3(BJ), ωB97M-V, r²SCAN+rVV10, in a triple-zeta basis, in PySCF, 3 runs (16 atoms): 128 to 137 s each on 16 vCPUs (AMD EPYC, Intel Xeon).", "CCSD(T) of a molecule or a capped cluster in a triple-zeta basis, with MP2 in a quadruple-zeta one, in PySCF, in which at least one calculation stopped for want of memory, 3 runs (16 atoms): 64 to 69 s each on 16 vCPUs (AMD EPYC, Intel Xeon).", "CCSD(T) of a molecule or a capped cluster in a triple-zeta basis, with MP2 in a quadruple-zeta one, in PySCF, 3 runs (16 atoms): 1,354 to 2,053 s each on 32 vCPUs (AMD EPYC, Intel Xeon)."]}